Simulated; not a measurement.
{"material": "amorphous SiO₂/largely crystalline HfO₂ with an oxide layer of 50% Ra and 50% Zr", "family": "dipole layers between amorphous silica and largely crystalline hafnia", "design": {"dopant": "Zr", "codopant": "Ra", "share": 50}, "added_cations_1e14_per_cm2": {"Ra": 3.63, "Zr": 3.63}, "method": "Learned potentials made this structure. NEP89 quenched the two films, and PET-MAD relaxed them, and then, with every mass set to 25 u, melted the middle of the stack at 5000 K, held it at 3200 K for 4.5 ps, cooled it to 1400 K in 9 ps and then to 100 K, and relaxed it. r²SCAN at 500 eV (PAW, Γ point, dipole correction) then relaxed it for up to 12 steps, towards 0.12 eV/Å. Atoms tagged 0 stayed where the potentials put them, and those tagged 2 moved as one body. The undoped stacks' and crystalline oxides' values were calculated beforehand in the DFT code, with the same PAW files. A threshold shift is the vacuum step of a blank, which is the same stack with a layer of HfO₂, less this stack's.", "check_against_measurements": "This method missed its check: for six elements, differences between mean shifts were 0.32 V off, where 0.25 was allowed and predicting no change gives 0.44. That supports a large change's direction, and not its size. The other quantities are unchecked. No measured shift was compared for Ra. No measured shift was compared for Zr.", "limits": "There is no silicon channel, gate metal or fixed charge, and the layer was put at the interface by hand. The potentials have no explicit long-range electrostatics. PET-MAD's energies favour large dipoles more than r²SCAN's do, so it probably exaggerates differences between layers. The slab's free faces can set its gap. The melt's height is fixed by an assumed volume for each oxide, which the added thickness mostly repeats.", "note": "This is one small glass. Its step scatters from glass to glass by 0.6 to 1.2 V, depending on the layer, so only the mean of many is a prediction. A state's shares are as the DFT code divides it among the atoms, and another division would give other shares.", "zero_of_the_shifts": "The blank only adds HfO₂ to HfO₂, which should shift nothing, yet its vacuum step lies 0.26 ± 0.05 V from that of the stack with no layer, for an unknown cause. So the zero of these shifts is unsure by about that much, and those from the blank were mostly more negative than the measured ones.", "threshold_shift_of_all_cells_V": {"mean": -0.737, "standard_error": 0.071, "cells": 128, "mean_from_the_stack_with_no_layer": -0.472}, "r2SCAN": {"vacuum_step_hafnia_less_silica_eV": -0.114, "slab_gap_eV": 4.038, "highest_filled_state_shares": {"Si": 0.0, "O": 0.95, "Hf": 0.04, "Ra": 0.0, "Zr": 0.0}, "lowest_empty_state_shares": {"Si": 0.02, "O": 0.34, "Hf": 0.07, "Ra": 0.01, "Zr": 0.56}, "threshold_shift_V": -1.502, "largest_force_left_eV_per_angstrom": 0.113, "dopants": {"Ra": {"effective_coordination_number": 6.16, "oxygen_bond_angstrom": 2.828, "share_of_its_oxygens_on_Si": 0.16, "share_of_its_oxygens_on_Hf": 0.88}, "Zr": {"effective_coordination_number": 4.74, "oxygen_bond_angstrom": 2.05, "share_of_its_oxygens_on_Si": 0.47, "share_of_its_oxygens_on_Hf": 0.53}}, "Si_O_Si_bridges": 43, "oxygens_on_one_Si": 10, "O_O_bonds": 0}, "structure_from_the_learned_potentials": {"cell_angstrom": [10.5, 10.5, 29.0], "elements": "Si O Si O O O O O O Si O O O O Si Si O Si O Si O O O O Si O Si Si O O Si O O Si Si Si O O O Si O Si O O O Si Si Si Si O O O O O O O O O O O Si Si O O Si O O Si O O O O Hf O O O O O O O O O O O Hf Hf Hf O Hf O O O O O Hf Hf O O Hf O Hf O O O Hf O O O O Hf Hf O O Hf O O O O Hf Hf O O Hf Hf O O Hf O O Hf O O O Hf Hf O O O Hf O Hf O Hf O Ra Ra Zr Ra O Zr O Ra O Zr O O Zr O O O O O O O", "tags": "11101010110010101110000110000110000010011010110111100110111000100001110011112122211211121222111221212222121122212221211121121112211112211221222211111111111111111111", "positions_angstrom": [[4.147, 10.435, 12.532], [0.059, 1.044, 10.131], [1.307, 8.52, 10.517], [9.895, 1.526, 5.955], [7.53, 5.851, 12.215], [2.95, 8.216, 5.233], [0.965, 9.642, 11.633], [3.954, 6.67, 8.658], [0.922, 1.504, 12.705], [0.101, 0.55, 11.669], [7.539, 0.433, 5.187], [5.524, 9.154, 5.158], [3.128, 6.132, 14.308], [8.316, 4.594, 7.599], [6.395, 9.388, 10.67], [4.426, 3.384, 8.481], [3.657, 3.282, 12.271], [7.196, 4.683, 8.738], [2.08, 2.609, 10.097], [0.412, 2.685, 6.498], [1.203, 8.597, 7.144], [1.874, 0.763, 8.123], [1.94, 2.366, 6.082], [7.356, 6.179, 9.453], [7.157, 7.388, 12.735], [10.326, 4.081, 5.933], [7.068, 9.426, 5.628], [8.041, 10.284, 8.228], [0.317, 2.795, 8.127], [5.24, 8.693, 9.815], [0.656, 1.922, 14.274], [9.375, 7.399, 7.179], [2.1, 6.208, 6.727], [9.219, 7.242, 5.561], [4.06, 9.236, 5.888], [2.875, 1.327, 6.933], [0.937, 3.491, 14.442], [3.12, 4.274, 8.153], [8.546, 5.795, 5.236], [8.143, 5.498, 10.739], [3.378, 9.093, 13.117], [1.636, 7.568, 5.955], [5.678, 10.211, 11.888], [5.764, 4.244, 8.128], [7.694, 3.98, 10.196], [3.413, 2.363, 10.98], [8.265, 1.59, 6.064], [4.028, 8.276, 8.888], [0.854, 5.758, 10.862], [4.633, 2.85, 9.997], [7.438, 10.205, 9.726], [0.289, 7.352, 5.028], [3.415, 0.221, 5.889], [9.739, 5.7, 10.757], [2.672, 8.72, 9.7], [9.588, 9.929, 7.892], [5.824, 7.515, 13.595], [3.427, 0.766, 11.313], [9.106, 0.291, 12.17], [7.849, 1.303, 7.642], [10.303, 8.498, 7.942], [2.657, 5.803, 8.202], [1.503, 5.86, 9.369], [7.112, 9.356, 7.26], [8.732, 4.411, 6.055], [4.313, 8.902, 7.439], [8.168, 8.371, 5.027], [1.08, 1.792, 9.13], [1.288, 7.239, 11.569], [0.073, 8.24, 9.516], [4.19, 2.051, 7.578], [7.878, 3.098, 5.562], [10.39, 0.097, 16.364], [2.756, 4.884, 17.08], [8.114, 0.028, 20.347], [0.796, 8.281, 20.229], [0.963, 4.189, 23.972], [3.822, 3.372, 19.726], [4.464, 4.19, 23.972], [0.964, 9.439, 23.973], [9.716, 1.78, 21.963], [1.307, 3.172, 19.225], [3.957, 5.999, 20.196], [7.964, 9.438, 23.972], [8.634, 10.031, 13.967], [5.085, 2.481, 18.396], [6.144, 10.219, 19.764], [4.465, 9.438, 23.972], [2.883, 7.854, 20.099], [6.215, 9.755, 22.153], [6.212, 1.782, 21.963], [9.715, 9.755, 22.152], [8.686, 9.511, 16.04], [0.001, 6.132, 17.729], [9.942, 6.654, 19.685], [2.713, 8.288, 23.543], [4.461, 6.998, 23.91], [5.595, 1.848, 16.454], [9.715, 3.038, 23.545], [0.44, 6.629, 14.849], [4.465, 5.623, 22.442], [7.966, 4.189, 23.973], [7.967, 6.996, 23.913], [4.466, 1.748, 23.92], [9.993, 9.696, 19.672], [2.714, 4.507, 22.154], [4.478, 0.828, 20.178], [2.484, 7.096, 18.34], [9.715, 4.502, 22.15], [6.215, 3.038, 23.546], [9.715, 8.287, 23.544], [2.35, 8.219, 15.607], [0.964, 6.996, 23.917], [4.466, 0.376, 22.447], [2.708, 7.034, 21.959], [3.344, 1.515, 17.818], [0.965, 1.748, 23.918], [0.951, 0.549, 20.344], [4.878, 4.825, 16.009], [1.665, 6.496, 16.591], [2.716, 1.786, 21.965], [1.602, 1.116, 15.397], [2.52, 1.705, 19.761], [2.714, 3.04, 23.547], [0.541, 9.831, 17.982], [1.083, 5.607, 20.337], [2.556, 4.833, 19.143], [6.216, 4.506, 22.155], [6.215, 7.031, 21.961], [7.199, 0.435, 16.769], [4.629, 8.747, 19.945], [0.16, 9.474, 14.416], [5.607, 4.308, 17.803], [7.966, 0.373, 22.445], [0.964, 5.625, 22.443], [9.009, 1.185, 17.369], [6.715, 1.465, 18.744], [7.964, 1.746, 23.915], [0.966, 0.375, 22.446], [8.332, 5.553, 20.169], [7.967, 5.622, 22.443], [9.718, 7.031, 21.961], [6.214, 8.288, 23.543], [2.716, 9.759, 22.156], [8.472, 6.574, 15.88], [6.176, 6.74, 19.038], [3.792, 1.171, 15.708], [6.448, 2.812, 13.312], [6.521, 9.486, 17.967], [1.377, 8.075, 13.833], [4.308, 0.994, 13.73], [9.083, 2.954, 19.578], [1.432, 4.744, 11.912], [2.533, 4.349, 13.587], [8.841, 8.171, 19.059], [5.017, 6.814, 16.349], [4.379, 8.077, 14.954], [9.676, 1.398, 14.682], [6.553, 4.694, 15.066], [7.258, 8.233, 11.367], [7.102, 0.502, 14.676], [4.573, 9.835, 15.817], [3.848, 3.378, 14.963], [8.36, 8.011, 13.636]]}, "structure_after_r2SCAN": {"cell_angstrom": [10.5, 10.5, 29.0], "elements": "Si O Si O O O O O O Si O O O O Si Si O Si O Si O O O O Si O Si Si O O Si O O Si Si Si O O O Si O Si O O O Si Si Si Si O O O O O O O O O O O Si Si O O Si O O Si O O O O Hf O O O O O O O O O O O Hf Hf Hf O Hf O O O O O Hf Hf O O Hf O Hf O O O Hf O O O O Hf Hf O O Hf O O O O Hf Hf O O Hf Hf O O Hf O O Hf O O O Hf Hf O O O Hf O Hf O Hf O Ra Ra Zr Ra O Zr O Ra O Zr O O Zr O O O O O O O", "tags": "11101010110010101110000110000110000010011010110111100110111000100001110011112122211211121222111221212222121122212221211121121112211112211221222211111111111111111111", "positions_angstrom": [[4.25, 10.364, 12.48], [0.036, 1.078, 10.119], [1.351, 8.518, 10.477], [9.895, 1.526, 5.955], [7.636, 5.784, 12.17], [2.95, 8.216, 5.233], [1.062, 9.679, 11.54], [3.954, 6.67, 8.658], [1.024, 1.496, 12.637], [0.157, 0.541, 11.646], [7.539, 0.433, 5.187], [5.524, 9.154, 5.158], [3.721, 5.887, 14.529], [8.316, 4.594, 7.599], [6.488, 9.314, 10.655], [4.426, 3.384, 8.481], [3.713, 3.18, 12.311], [7.208, 4.65, 8.75], [2.107, 2.579, 10.111], [0.412, 2.685, 6.498], [1.203, 8.597, 7.144], [1.874, 0.763, 8.123], [1.94, 2.366, 6.082], [7.449, 6.131, 9.461], [7.32, 7.332, 12.668], [10.326, 4.081, 5.933], [7.068, 9.426, 5.628], [8.041, 10.284, 8.228], [0.317, 2.795, 8.127], [5.339, 8.607, 9.79], [0.853, 1.829, 14.242], [9.375, 7.399, 7.179], [2.1, 6.208, 6.727], [9.219, 7.242, 5.561], [4.06, 9.236, 5.888], [2.875, 1.327, 6.933], [1.118, 3.398, 14.446], [3.12, 4.274, 8.153], [8.546, 5.795, 5.236], [8.256, 5.412, 10.72], [3.514, 8.997, 13.003], [1.636, 7.568, 5.955], [5.774, 10.158, 11.836], [5.764, 4.244, 8.128], [7.752, 3.913, 10.162], [3.449, 2.319, 10.994], [8.265, 1.59, 6.064], [4.079, 8.264, 8.892], [0.975, 5.726, 10.91], [4.638, 2.855, 9.992], [7.467, 10.209, 9.719], [0.289, 7.352, 5.028], [3.415, 0.221, 5.889], [9.861, 5.544, 10.798], [2.724, 8.72, 9.676], [9.588, 9.929, 7.892], [5.946, 7.525, 13.426], [3.526, 0.713, 11.266], [9.196, 0.216, 12.189], [7.849, 1.303, 7.642], [10.303, 8.498, 7.942], [2.657, 5.803, 8.202], [1.528, 5.851, 9.374], [7.112, 9.356, 7.26], [8.732, 4.411, 6.055], [4.313, 8.902, 7.439], [8.168, 8.371, 5.027], [1.087, 1.798, 9.139], [1.339, 7.253, 11.536], [0.099, 8.226, 9.499], [4.19, 2.051, 7.578], [7.878, 3.098, 5.562], [10.702, 0.003, 16.342], [3.092, 4.787, 17.059], [8.616, 0.063, 20.312], [1.314, 8.243, 20.18], [1.488, 4.156, 23.938], [4.342, 3.316, 19.684], [4.989, 4.157, 23.938], [1.489, 9.406, 23.939], [10.241, 1.747, 21.929], [1.819, 3.15, 19.265], [4.467, 5.957, 20.148], [8.489, 9.405, 23.938], [8.872, 9.853, 13.994], [5.526, 2.489, 18.262], [6.622, 10.222, 19.756], [4.99, 9.405, 23.938], [3.4, 7.783, 20.044], [6.74, 9.723, 22.119], [6.738, 1.75, 21.929], [10.24, 9.722, 22.118], [9.005, 9.425, 16.039], [0.363, 6.118, 17.638], [10.422, 6.599, 19.64], [3.238, 8.255, 23.509], [4.986, 6.965, 23.876], [5.947, 1.767, 16.351], [10.24, 3.006, 23.511], [0.996, 6.377, 14.674], [4.99, 5.59, 22.408], [8.491, 4.156, 23.939], [8.492, 6.964, 23.879], [4.991, 1.716, 23.886], [10.484, 9.644, 19.694], [3.239, 4.474, 22.12], [4.948, 0.772, 20.176], [2.968, 7.041, 18.257], [10.24, 4.47, 22.116], [6.74, 3.005, 23.512], [10.24, 8.254, 23.51], [2.706, 8.11, 15.525], [1.489, 6.964, 23.883], [4.991, 0.343, 22.413], [3.234, 7.001, 21.925], [3.744, 1.485, 17.786], [1.49, 1.715, 23.884], [1.457, 0.515, 20.307], [5.195, 4.821, 15.819], [2.055, 6.41, 16.586], [3.241, 1.753, 21.93], [1.858, 1.031, 15.308], [3.024, 1.673, 19.761], [3.239, 3.007, 23.513], [0.923, 9.772, 17.939], [1.617, 5.616, 20.291], [3.068, 4.781, 19.127], [6.741, 4.473, 22.12], [6.74, 6.998, 21.927], [7.565, 0.392, 16.745], [5.128, 8.704, 19.932], [0.424, 9.33, 14.374], [5.925, 4.312, 17.638], [8.491, 0.34, 22.411], [1.489, 5.592, 22.409], [9.393, 1.159, 17.293], [7.137, 1.47, 18.671], [8.489, 1.714, 23.881], [1.491, 0.342, 22.412], [8.856, 5.474, 20.136], [8.492, 5.589, 22.409], [10.243, 6.998, 21.927], [6.739, 8.255, 23.509], [3.24, 9.726, 22.121], [8.886, 6.089, 15.603], [6.72, 6.727, 18.939], [4.072, 1.143, 15.711], [6.603, 2.511, 13.185], [6.919, 9.482, 17.96], [1.697, 8.032, 13.781], [4.455, 0.879, 13.691], [9.619, 2.826, 19.57], [1.684, 4.816, 11.971], [2.746, 4.301, 13.699], [9.29, 8.136, 19.165], [5.652, 6.804, 16.252], [4.747, 8.016, 15.008], [9.9, 1.257, 14.648], [6.813, 4.514, 14.842], [7.438, 8.203, 11.307], [7.324, 0.289, 14.645], [4.825, 9.79, 15.813], [4.078, 3.239, 14.969], [8.544, 7.852, 13.596]]}, "run_times": ["melt and quench of 2 cells with the learned potential PET-MAD, 64 runs (164 atoms): 1,951 to 5,797 s each on 4 vCPUs (AMD EPYC, Intel Xeon).", "r²SCAN relaxation, 128 runs (164 atoms): 260 to 1,866 s each on 16 vCPUs (AMD EPYC, Intel Xeon).", "HSE06 single point, 4 runs (164 atoms): 632 to 1,075 s each on 16 vCPUs (AMD EPYC, Intel Xeon)."]}